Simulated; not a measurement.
{"property": "capture of carriers at a defect's level", "host": "monoclinic HfO₂", "formula": "HfO2", "space_group": "P2_1/c", "defect": "Si on a site of Hf next to Y on a site of Hf", "symbol": "Si_Hf–Y_Hf", "level": "(0/-1)", "method": "Every value is calculated by DFT, and not measured, in our plane-wave PAW DFT code. Each is under its method's name: the screened hybrid HSE06; DD-r²SCAN, which is r²SCAN with a share of 1/ε∞ = 0.22 of unscreened exact exchange; the middle-range hybrid HISS; or plain r²SCAN, whose gap is too narrow. The cell has 144 sites, on r²SCAN's lattice, with one mean-value k-point and smooth cutoffs centred on 510 eV (HSE06 and HISS) and 540 eV (DD-r²SCAN and r²SCAN). Each charge's start came from a search of many sites, shapes and spins in r²SCAN and HSE06, on an earlier build. HSE06 relaxed those starts. To find two states that a downhill path joins, one charge's structure is then given the other charge and relaxed. Each method relaxed both states at those spins, and followed each along the line through the minima, with closed shells kept unpolarised. Lower electronic states were searched for at both minima's structures, and not at the other points. The points take a looser SCF tolerance than the default, which moved a test's energy by under 0.2 meV. Where the carrier leaves its orbital on the defect, the difference of the two curves is extended as a straight line. Levels have Kumagai and Oba's correction (Phys. Rev. B 89, 195205), and count from that method's own band edges. The ions beyond the cell are added, as a second vibration that a point charge displaces, to the relaxation energies, Huang–Rhys factors, light, barriers and cross-sections. Cross-sections follow Alkauskas, Yan and Van de Walle (Phys. Rev. B 90, 075202), on each method's anharmonic curves. All take HSE06's electron–phonon coupling with the bands within 26 meV of the edge, uncorrected for the cell's charge, and a point charge's Sommerfeld factor at HSE06's harmonic mean mass. That analysis is by our own code. There is no spin–orbit coupling, dispersion term, vibrational entropy or narrowing of the gap by vibrations.", "lab_check": {"result": "This kind missed most of the marks that were set before it was compared with measurements. Only its levels passed. The figures are HSE06's, mostly for Si, Ge and GaN, and no gate oxide or silicon nitride was checked.", "levels": "Passed in HSE06 and DD-r²SCAN, and missed in the other two. 55 of 57 were found, and missed by 0.13 eV on average (10% of the gap), and by up to 0.67. DD-r²SCAN's missed by 0.13, HISS's by 0.18 and r²SCAN's by 0.28. Differences within a host missed by 0.14 eV, which is 90% of their mean size, though those over 0.2 eV had the right sign in 93% of pairs. The only three in oxides (Ga₂O₃ and ZnO) were all about 0.4 eV too shallow (34 to 71% of their depth). HSE06's gaps of GaN and AlN are 8% too narrow, and the other hybrids' 5 to 16% too wide. Oxides' gaps may be further off.", "relaxation_energies": "Missed. 20 were too large by 0.17 eV on average (53% of the measured mean), as an offset and not a factor, and the other hybrids' were larger still. In GaN about 0.07 eV of that comes from how the measured ones are defined. Changes within a host were good to 28%, and those over 0.1 eV had the right sign in 96% of pairs. Ten phonon energies were 37% too low, largely as they leave out the ions beyond the cell.", "light": "Missed. All 16 energies were too low, by 0.45 eV on average (17%; DD-r²SCAN's missed by 12% and HISS's by 11%) and by up to 1.3 in ZnO, though changes over 0.2 eV within a host all had the right sign. Ten widths in GaN were within 11% on average, but their order was unreliable.", "cross_sections": "Missed badly. 30 of 44 got a value. The 16 that release under three times their relaxation energy were off by a median factor of 10, and by up to 10⁵. The other 14 were off by a median factor of about 6,000, and by up to 10¹⁰ or more, nearly all too low, as were all 7 at attractive centres.", "barriers": "Missed. The cross-sections' own had a value for only 11, which missed by 0.02 eV on average, or as much as their size. Of the 16 classical barriers on the curves, 8 were under 0.1 eV, and the rest were 0.12 to 2.3 eV. So a high barrier or a small cross-section here doesn't show that the real capture is slow."}, "known_error": "A random sample, of 69 levels of 25 defects, was repeated in HSE06 in a cell about twice as large, at one k-point. In gaps over 2 eV the levels moved by 0.3% of the gap on average, the relaxation energies by 1.5% of their mean and the barriers by 5% of theirs. In narrower gaps those were 1.3%, 7% and 27%, the last mostly in a few cases. Cross-sections typically moved under twofold, but at worst by over 10⁵ (in Ge). By the later, fuller set of those repeats, about one in nine distances between the minima, and one in seven Huang–Rhys factors, moved by 10% or more. Searching 26 crossings in all coordinates changed their barriers by about 20% of their mean, and lowered 5 by over 0.1 eV. In a small cell, VASP's HSE06 repeated 172 sums of the two relaxation energies to 0.3% of their mean in the wider gaps, and to 0.5% in the narrower. In one more it ended in another electronic state, and was 55% higher. A barrier that rests on an extended curve is rough. Searching 61 defects again, with three times the random moves, found a lower state at 7 of their 183 stable charges (4%).", "definitions": "Q is the mass-weighted distance along the straight line from the higher charge's minimum (x = 0) to the lower's (x = 1). A charge's relaxation energy is its energy at the other's structure above its own minimum. Its phonon energy is from the cell's curvature along Q about that minimum, and its Huang–Rhys factor counts the phonons in its relaxation. A barrier on the curves is the least classical energy at which the two states meet, with the carrier at its band's edge. Tunnelling or a crossing off the line can make a real activation energy far lower, and a repulsive centre's field adds to it. Marcus's is (released − λ)²/4λ, for the mean relaxation energy λ, where the two are within twofold. A capture is inverted if it releases more than the final charge's relaxation energy. Light's energies are vertical ones, between the level and that band's edge. They're given where they lie in the gap and both charges keep the carrier on the defect, and don't show that it glows. A width is at half height, for a Gaussian. It takes one vibration along the line for all those in the cell, and so is narrower than they would give wherever soft and stiff ones both take part. A cross-section is for direct capture by many phonons alone, into one final structure, and is the coefficient over √(3kT/m), with the density-of-states mass. It leaves out capture through excited or hydrogen-like states, other vibrations, Auger capture and light, so a real one can be far larger. The carrier is taken to be in its band, though many oxides trap holes by themselves. A host's atom between the sites, with an empty site beside it, has sometimes just swung aside by about 1 Å, with its bonds whole. A small v is a vacancy.", "notes_with_values_in_HSE06_unless_they_name_another_method": ["In this host HSE06 traps a hole with no defect, about 0.11 eV from its band's edge. So a defect binds one only by as much as its level is deeper than that.", "Some of these results are doubtful; see the notes after them."], "band_gap_eV": {"HSE06": 5.72, "DD-r²SCAN": 6.58, "HISS": 6.58, "r²SCAN": 4.59}, "level_above_valence_band_eV": {"HSE06": 0.82, "DD-r²SCAN": 1.28, "HISS": 1.3, "r²SCAN": 0.17}, "distance_between_the_minima_u½Å": {"HSE06": 3.28, "DD-r²SCAN": 3.28, "HISS": 3.33, "r²SCAN": 2.95}, "longest_move_of_an_atom_Å": {"HSE06": 0.17, "DD-r²SCAN": 0.19, "HISS": 0.2, "r²SCAN": 0.13}, "part_of_each_relaxation_energy_from_ions_beyond_the_cell_eV": 0.28, "states": [{"charge": 0, "net_spin_μB": 1, "structure_in_HSE06": "One Y lies on a 7-fold site of Hf, with 7 O at 2.13 to 2.37 Å. One Si lies 0.81 Å from a 7-fold site of Hf, with 4 O at 1.63 to 1.69 Å. Those two atoms are 3.95 Å apart.", "relaxation_is_a_rough_one_from_an_extended_curve_in": "HSE06, DD-r²SCAN and r²SCAN", "relaxation_energy_eV": {"HSE06": 1.14, "DD-r²SCAN": 1.25, "HISS": 1.35, "r²SCAN": 1.04}, "phonon_energy_meV": {"HSE06": 28, "DD-r²SCAN": 28, "HISS": 29, "r²SCAN": 24}, "Huang_Rhys_factor": {"HSE06": 35.0, "DD-r²SCAN": 38.0, "HISS": 40.0, "r²SCAN": 35.0}}, {"charge": -1, "net_spin_μB": 0, "structure_in_HSE06": "One Y lies on a 7-fold site of Hf, with 7 O at 2.13 to 2.37 Å. One Si lies 0.78 Å from a 7-fold site of Hf, with 4 O at 1.63 to 1.70 Å. Those two atoms are 3.92 Å apart.", "relaxation_energy_eV": {"HSE06": 1.52, "DD-r²SCAN": 1.53, "HISS": 1.58, "r²SCAN": 1.24}, "phonon_energy_meV": {"HSE06": 31, "DD-r²SCAN": 32, "HISS": 32, "r²SCAN": 30}, "Huang_Rhys_factor": {"HSE06": 43.0, "DD-r²SCAN": 43.0, "HISS": 44.0, "r²SCAN": 35.0}}], "electron_capture": {"reaction": "Si_Hf–Y_Hf(0) + e⁻ → Si_Hf–Y_Hf(-1)", "centre": "neutral", "energy_released_eV": {"HSE06": 4.9, "DD-r²SCAN": 5.3, "HISS": 5.27, "r²SCAN": 4.42}, "Marcus's_barrier_eV": {"HSE06": 2.38, "DD-r²SCAN": "over 2.5", "HISS": 2.48, "r²SCAN": 2.37}, "emitted_light_eV": {"HSE06": 3.37, "DD-r²SCAN": 3.77, "HISS": 3.69, "r²SCAN": 3.18}, "its_width_at_0_K_eV": {"HSE06": 0.61, "DD-r²SCAN": 0.6, "HISS": 0.6, "r²SCAN": 0.58}, "doubts_on_the_cross_section": "In HSE06 the capture releases over three times its relaxation energy, where one vibration gives far too little, and other routes usually take over.", "direct_multiphonon_cross_section_at_300_K_cm²": {"HSE06": "under 1e-24", "DD-r²SCAN": "under 1e-24", "HISS": "under 1e-24", "r²SCAN": "under 1e-24"}, "in_HSE06": {"coupling_eV_per_u½Å": 0.0042, "coupling_taken_at": "Si_Hf–Y_Hf(0)", "Sommerfeld_factor_at_300_K": 1.0}}, "hole_capture": {"reaction": "Si_Hf–Y_Hf(-1) + h⁺ → Si_Hf–Y_Hf(0)", "centre": "attractive", "energy_released_eV": {"HSE06": 0.82, "DD-r²SCAN": 1.28, "HISS": 1.3, "r²SCAN": 0.17}, "barrier_rests_on_an_extended_curve_in": "HSE06, DD-r²SCAN and r²SCAN", "barrier_on_the_curves_eV": {"HSE06": 0.03, "DD-r²SCAN": 0.0, "HISS": 0.0}, "Marcus's_barrier_eV": {"HSE06": 0.05, "DD-r²SCAN": 0.0, "HISS": 0.0, "r²SCAN": 0.21}, "absorbed_light_that_frees_the_carrier_eV": {"HSE06": 2.35, "DD-r²SCAN": 2.81, "HISS": 2.88, "r²SCAN": 1.4}, "doubts_on_the_cross_section": "A value over 1.4e-14 cm² passes what s-wave scattering allows at 300 K, so it only shows that the capture is very fast.", "direct_multiphonon_cross_section_at_300_K_cm²": {"HSE06": 1.2e-13, "DD-r²SCAN": 3e-13, "HISS": 3e-13, "r²SCAN": 1.6e-16}, "its_range_among_the_hybrids_in_decades": 0.4, "in_HSE06": {"coupling_eV_per_u½Å": 0.023, "coupling_taken_at": "Si_Hf–Y_Hf(0)", "Sommerfeld_factor_at_300_K": 15.0, "coefficient_at_300_K_cm³_per_s": 7.7e-07, "cross_section_cm²": {"150 K": 2.2e-13, "450 K": 8e-14}, "its_activation_energy_near_300_K_eV": -0.02}}, "agreement_between_methods": {"the_level_lies": {"in the gap's lower half": "HSE06, DD-r²SCAN, HISS and r²SCAN"}, "the_lower_barrier_on_the_curves_is": {"the hole's": "HSE06, DD-r²SCAN, HISS and r²SCAN"}, "the_electron's_capture_is": {"inverted": "HSE06, DD-r²SCAN, HISS and r²SCAN"}, "the_hole's_capture_is": {"not inverted": "HSE06, HISS and r²SCAN", "inverted": "DD-r²SCAN"}, "range_of_λ_among_the_hybrids_as_percent_of_its_mean": 9}, "atoms_in_HSE06": {"orbital_that_takes_the_carrier": "By Löwdin's projections at x = 0.5 and one k-point, which can make like atoms differ, it has 52% on O11 (mostly p) and 28% on O15 (mostly p), and 8% on the half of the atoms that is furthest from the defect.", "bonds_and_near_distances_that_change_most_Å_from_0_to_-1": ["O11–O15 2.18 → 2.47", "O15–Hf4 2.143 → 2.010", "Hf1–O11 2.245 → 2.119", "O14–Hf3 2.187 → 2.284", "Hf2–O13 2.125 → 2.204", "Hf2–O16 2.048 → 2.111", "Hf1–O12 2.042 → 2.104"], "columns": "atom | place at x = 0, in Å from the defect's middle | move to x = 1, in Å | moments at x = 0 and 1, in μB | Bader charges likewise", "nearest_atoms": ["Y1 | -1.17 1.53 0.44 | -0.01 0.00 0.00 | 0.00 0.00 | 2.28 2.27", "Si1 | 1.17 -1.53 -0.44 | 0.01 0.05 0.01 | 0.00 0.00 | 3.28 3.27", "O1 | 0.25 -0.19 -0.35 | -0.05 0.01 -0.02 | 0.01 0.00 | -1.56 -1.56", "O2 | 0.54 -2.57 0.65 | 0.01 0.03 0.00 | 0.00 0.00 | -1.55 -1.55", "O3 | 0.66 -1.97 -1.95 | 0.01 0.03 0.01 | 0.00 0.00 | -1.53 -1.53", "O4 | 2.76 -1.99 -0.78 | 0.00 0.01 0.00 | 0.00 0.00 | -1.56 -1.56", "O5 | 0.62 2.64 0.79 | -0.04 0.03 0.00 | 0.01 0.00 | -1.36 -1.37", "O6 | -0.42 0.84 2.42 | -0.05 0.02 0.01 | 0.01 0.00 | -1.36 -1.36", "O8 | -2.87 0.39 1.48 | -0.02 0.00 0.00 | 0.00 0.00 | -1.42 -1.42", "O11 | 2.50 0.52 1.56 | -0.14 -0.02 -0.01 | 0.59 0.00 | -0.97 -1.36", "Hf1 | 1.23 2.00 2.67 | 0.02 -0.06 -0.04 | 0.00 0.00 | 2.76 2.76", "O12 | 0.02 3.50 3.35 | 0.01 0.00 0.00 | 0.00 0.00 | -1.36 -1.37", "Hf2 | 3.85 1.60 0.35 | -0.06 -0.08 0.11 | 0.00 0.00 | 2.77 2.77", "Hf3 | 3.40 -0.70 3.12 | 0.00 0.10 -0.08 | 0.00 0.00 | 2.77 2.76", "O14 | 2.30 -2.15 4.34 | 0.00 0.01 -0.01 | 0.00 0.00 | -1.40 -1.40", "O15 | 4.52 0.87 2.32 | 0.17 -0.04 -0.01 | 0.32 0.00 | -1.18 -1.36", "O16 | 5.58 2.64 0.72 | -0.02 0.01 0.01 | 0.00 0.00 | -1.36 -1.36", "Hf4 | 6.31 2.00 2.60 | 0.00 -0.02 -0.01 | 0.02 0.00 | 2.77 2.76"]}, "curves_in_HSE06": {"columns": "x | Q in u½Å | the cell's energy in eV above its own minimum, of Si_Hf–Y_Hf(0) | of Si_Hf–Y_Hf(-1). Brackets mark a point that the curve leaves out, as one charge's electrons are changing their state there or before it, and a dash one that wasn't obtained.", "points": ["-1.53 | -5.00 | 2.612 | (7.892)", "-1.14 | -3.74 | 1.412 | 5.713", "-0.76 | -2.50 | 0.612 | 3.866", "-0.39 | -1.27 | 0.152 | 2.383", "0.00 | 0.00 | 0.000 | 1.240", "0.25 | 0.82 | 0.059 | 0.698", "0.50 | 1.64 | 0.228 | 0.311", "0.75 | 2.46 | 0.488 | 0.078", "1.00 | 3.28 | (0.689) | 0.000", "1.33 | 4.37 | (0.835) | 0.142", "1.69 | 5.52 | (1.283) | 0.604", "2.04 | 6.68 | (2.062) | 1.405", "2.41 | 7.89 | (3.237) | 2.606"]}, "host_crystal": {"primitive_cell_Å": ["5.1136 0.0000 -0.0068", "0.0000 5.1816 0.0000", "-0.8647 0.0000 5.2237"], "supercell_matrix": [[-1, 2, -1], [1, 2, 1], [2, -1, -1]], "nearest_image_Å": 12.4, "means_over_directions_in_r²SCAN": {"optical_permittivity": 4.55, "static_permittivity": 17.6, "mean_longitudinal_optical_phonon_meV": 83}, "masses_of_one_band_and_valley_in_HSE06": {"electron": {"density_of_states": 1.6, "harmonic_mean": 1.3}, "hole": {"density_of_states": 3.1, "harmonic_mean": 2.7}}}, "notes_on_the_results": {"notes_with_values_in_HSE06_unless_they_name_another_method": ["This Si_Hf–Y_Hf(0) lies 0.17 eV above the lowest that was found at that charge, and so is metastable. The level between the two charges' lowest states is at 1.00 eV from the valence band's edge.", "The search for starts, in HSE06 or r²SCAN, met a state well under its own lowest Si_Hf–Y_Hf(0), at this charge or another, in which the host had rearranged further or another defect had formed. That state wasn't taken as a start."]}, "run_times": ["HSE06 relaxation and search for lower electronic states in our DFT code, 4 runs (144 atoms): 29 to 49 s each on one H100.", "HSE06 in our DFT code: both charges' relaxations, the points of both curves, and the searches for lower electronic states (144 atoms): 280 s on one H100.", "HSE06 relaxation of the perfect supercell, and band edges in the primitive cell, in our DFT code (144 atoms): 19 s on one H200.", "HSE06 electron–phonon couplings with the band edges in our DFT code (144 atoms): 119 s on one H100.", "DD-r²SCAN in our DFT code: both charges' relaxations, the points of both curves, and the searches for lower electronic states (144 atoms): 371 s on one H100.", "DD-r²SCAN relaxation of the perfect supercell, and band edges in the primitive cell, in our DFT code (144 atoms): 17 s on one H200.", "HISS in our DFT code: both charges' relaxations, the points of both curves, and the searches for lower electronic states (144 atoms): 289 s on one H100.", "HISS relaxation of the perfect supercell, and band edges in the primitive cell, in our DFT code (144 atoms): 49 s on one H200.", "r²SCAN in our DFT code: both charges' relaxations, the points of both curves, and the searches for lower electronic states (144 atoms): 1,431 s on 32 vCPUs (AMD EPYC 9755).", "r²SCAN relaxation of the perfect supercell, and band edges in the primitive cell, in our DFT code (144 atoms): 20 s on 32 vCPUs (AMD EPYC)."]}